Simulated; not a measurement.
{"formula": "CoGaCrO4", "space_group": "P4_122", "property": "orbital make-up of the electronic states", "method": {"name": "r²SCAN+U (U = 2.3 eV on Co and 1 eV on Cr), with Löwdin's projections of the states", "program": "our DFT code", "known_error": "In our tests on eleven compounds of Cr to Ni, VASP's U, which acts on other orbitals than our DFT code's, gave the d states 1 to 9 points more of the valence edge, in one made the lowest empty state another band's, and moved the d states' centre up by up to 0.4 eV and the anion's p down by up to 0.6 in the five where those were compared, while another choice of orbitals often changes a share by 10 to 60% of itself."}, "notes": ["Our DFT code projects the states on free atoms' orbitals, made orthogonal by Löwdin's method, and our own script averages over energy, so counts and shares are approximate.", "A shell's centre is the mean energy of the middle 80% of its filled states, over all its element's atoms, and its marks are the means around their 10% and 90% points. Its count includes its share of the bonds, so a formally empty shell has one too.", "What a shell has below the lowest energy that is counted, as in the 2s bands of N, O and F, is left out, so its count can be short.", "Energies are from the valence-band top, and states are counted down to −12 eV, or −17 for Ga 4s. A shell may have gaps between its marks, so its centre is a mean and needn't be a level. Weight in a distant band can pull a mark far out, and the centre too.", "The U lowers the filled states of the shell that it acts on and raises the empty ones, so these figures depend on its size.", "The shares of the highest filled and the lowest empty state are means over any states that are degenerate with them. Those within 0.3 eV can differ, since a flatter band nearby can outweigh that state.", "The rest of the states lies in shells that aren't named, such as most elements' outer s, or in no orbital, as between the atoms. At the lowest empty state it is so large that the named shells are a poor description. Most metals' empty p shells aren't projected on, so their neighbours' counts and shares take in part of that weight.", "The remaining notes are on the crystal's structure and ground state.", "In our tests on oxides, the gap in r²SCAN with a U missed measured ones by 0.5 eV on average, and was about as often too wide as too narrow.", "r²SCAN+U can choose the wrong magnetic order, or give one to a crystal that really has none."], "caution": "The crystal's structure or ground state is in some doubt; see the notes after the results.", "values": {"filled_shells": {"Co 3d": {"electrons_per_atom": 7.2, "centre_eV": -2.56, "lower_mark_eV": -5.4, "upper_mark_eV": -0.3}, "Ga 4s": {"electrons_per_atom": 0.5, "centre_eV": -6.74, "lower_mark_eV": -7.7, "upper_mark_eV": -3.2}, "Ga 4p": {"electrons_per_atom": 0.8, "centre_eV": -4.79, "lower_mark_eV": -6.3, "upper_mark_eV": -1.8}, "Cr 3d": {"electrons_per_atom": 4.1, "centre_eV": -2.36, "lower_mark_eV": -5.6, "upper_mark_eV": -0.4}, "O 2p": {"electrons_per_atom": 5.1, "centre_eV": -3.74, "lower_mark_eV": -6.2, "upper_mark_eV": -1.2}}, "shares_within_0.3_eV_of_the_valence_band_top_percent": {"Co 3d": 45, "O 2p": 35, "Cr 3d": 17, "Ga 4p": 1, "the rest": 2}, "shares_within_0.3_eV_of_the_conduction_band_bottom_percent": {"Co 3d": 39, "Cr 3d": 38, "O 2p": 8, "Ga 4s": 4, "Ga 4p": 2, "the rest": 9}, "shares_of_the_highest_filled_state_percent": {"O 2p": 51, "Co 3d": 43, "Cr 3d": 4, "the rest": 2}, "shares_of_the_lowest_empty_state_percent": {"Ga 4s": 25, "Cr 3d": 14, "O 2p": 6, "Co 3d": 2, "the rest": 52}}, "structure": {"cell": {"a": 5.899, "c": 8.262}, "sites": [["Co", "4a", 0, 0.246, 0], ["Ga", "4c", 0.2532, 0.2532, 0.375], ["Cr", "4b", 0.5, 0.2486, 0], ["O", "8d", 0.0099, 0.2624, 0.7488], ["O", "8d", 0.2615, 0.4901, 0.9908]], "relaxed_in": "r²SCAN+U (U = 2.3 eV on Co and 1 eV on Cr)", "starting_structure": "a calculated one from the Open Quantum Materials Database"}, "ground_state": {"method": "r²SCAN+U", "program": "our DFT code", "energy_above_hull_meV_per_atom": 19, "magnetic_order": "antiferromagnetic"}, "notes_on_the_results": {"notes": ["The remaining notes are on the crystal's structure and ground state.", "The electrons with a U may settle in several states, and this is the lowest that a search found in this cell."]}, "run_times": {"this_property": ["Our DFT code, r²SCAN+U single point with density of states (28 atoms, 75 k-points, 700-point k-mesh for the density of states, spin-polarised): 3.6 min on 16 vCPUs (AMD EPYC)."]}}